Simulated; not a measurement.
{"material": "amorphous Nb₅₈Ti₄₂ oxide", "family": "optical oxide films and glasses", "design": {"base": "Nb", "second": "Ti", "second_percent": 42, "third": null, "third_percent": 0, "fourth": null, "fourth_percent": 0}, "nominal_atomic_percent": {"Nb": 17.63, "O": 69.6, "Ti": 12.77}, "method": "One cell of this glass, which learned potentials quenched from the melt and DFT then relaxed. One cell's values scatter about the glass's. Springs kept the hot anions from pairing. So fast a quench leaves more disorder than a real glass has, and the composition may really crystallise or unmix. VASP then calculated the cells in r²SCAN+rVV10 at one k-point, without spin. A cell counts as relaxed if no force is over 0.15 eV/Å. A learned potential proposes how the ions follow a strain or a field, and directions in which it slides are pinned. That can leave one cell's modulus a fifth too high. The moduli are Voigt's averages, an upper bound. Neighbours are counted within 1.32 times the cation's usual distance to its three nearest anions, and their means are over the cations. The mean bond length averages each kind of bond's median. The formation energy is from the elements' crystals and molecules, whose runs had their own cutoff and k-meshes, with no correction. The electrons' responses are plain r²SCAN's. The spectrum is of independent electrons on a finer mesh, with the empty bands raised by HSE06's shift. Tauc's line is fitted where α is 30,000 to 200,000 per cm, and no gap is given where it ends well below the cells' lowest transitions. The index is at 633 nm, from ε∞ in a finite field, with that spectrum's dispersion.", "check_against_measurements": {"summary": "Against measurements on dense films and bulk glasses of oxides and oxynitrides, this method's mean error, and its root-mean-square error in a change, were: density 1% low and 5% (45 cases); Young's modulus 18% low and 21% (29 cases); index 1% high and 3% (34 cases); dielectric constant κ 3% low and 37% (76 cases); Tauc gap 13% low and 23% (31 cases, and 1 with no value). Over amorphous materials of all sorts, they were 1% high and 2% for 50 bond lengths, and 1% high and 13% for 53 coordination numbers. No formation energy or thermal conductivity was compared.", "properties": {"density": {"bar": "met", "least_change_taken_as_resolved": "12%"}, "Young's modulus": {"bar": "missed, with an error in a change of 21% (23% among films), against a bar of 11% and 64% for predicting no change", "least_change_taken_as_resolved": "26%"}, "refractive index": {"bar": "missed, with an error in a change of 4.1% among films, against a bar of 3.5% and 19% for predicting no change", "least_change_taken_as_resolved": "7%"}, "dielectric constant κ": {"bar": "missed, with an error in a change of 37% (45% among films), against a bar of 15% and 90% for predicting no change", "least_change_taken_as_resolved": "57%"}, "Tauc gap": {"bar": "missed, with an error in a change of 23%, against a bar of 9% and 39% for predicting no change", "least_change_taken_as_resolved": "26%"}, "mean bond length": {"bar": "missed, with an error in a change of 2.7% among films, against a bar of 2% and 22% for predicting no change", "least_change_taken_as_resolved": "4%"}, "mean coordination number": {"bar": "missed, with an error in a change of 13% (15% among films), against a bar of 10% and 69% for predicting no change", "least_change_taken_as_resolved": "17%"}}}, "atoms_in_the_cell": {"Nb": 18, "O": 71, "Ti": 13}, "density_g_per_cm3": 4.117, "youngs_modulus_gpa": 62.311, "mean_coordination": 5.581, "mean_bond_length_angstrom": 1.939, "formation_energy_ev_per_atom": -3.0, "static_dielectric_constant": 28.635, "refractive_index": 2.246, "tauc_gap_ev": 4.087, "bulk_modulus_gpa": 47.095, "shear_modulus_gpa": 24.35, "electronic_dielectric_constant": 4.763, "hse06_gap_between_levels_at_gamma_ev": 4.208, "failures": [], "structure_from_the_learned_potential": {"cubic_cell_side_angstrom": 11.175, "positions_angstrom": {"Nb": [[1.038, 2.026, 7.865], [0.597, 0.226, 5.222], [1.837, 4.209, 0.712], [10.079, 4.629, 9.124], [3.467, 6.81, 11.023], [9.538, 5.676, 1.248], [10.315, 6.171, 4.698], [3.661, 3.355, 9.438], [1.563, 6.061, 7.663], [5.933, 6.39, 2.107], [4.362, 4.167, 6.448], [4.998, 7.632, 5.632], [8.129, 10.151, 10.788], [4.209, 1.06, 1.091], [9.337, 8.988, 7.096], [4.948, 9.648, 9.955], [2.423, 9.635, 7.337], [6.881, 4.584, 4.626]], "O": [[9.036, 3.724, 1.766], [6.39, 4.445, 2.554], [0.163, 6.18, 8.823], [0.169, 0.993, 9.084], [6.429, 7.268, 6.664], [5.655, 8.994, 4.514], [7.963, 3.075, 4.029], [8.874, 4.476, 7.839], [8.464, 5.466, 5.451], [2.815, 1.961, 8.516], [5.44, 6.447, 0.067], [9.223, 6.092, 3.087], [0.501, 6.889, 3.541], [0.702, 5.436, 5.94], [5.159, 3.566, 4.845], [10.912, 1.955, 1.69], [2.909, 4.746, 8.13], [5.524, 1.771, 2.278], [2.553, 2.792, 1.742], [6.849, 5.708, 8.973], [7.36, 10.698, 3.937], [0.033, 4.669, 0.981], [2.66, 3.331, 6.0], [7.875, 9.682, 6.601], [0.109, 9.795, 0.297], [6.38, 4.713, 6.489], [9.913, 3.069, 10.183], [8.489, 1.418, 2.204], [3.963, 5.957, 6.079], [8.166, 8.324, 10.643], [7.666, 10.304, 1.427], [10.679, 3.986, 4.151], [10.646, 10.255, 6.089], [0.159, 1.902, 6.159], [3.246, 7.811, 4.155], [4.063, 8.777, 6.741], [3.582, 4.713, 10.909], [1.969, 6.271, 0.96], [1.906, 8.566, 2.22], [10.005, 7.71, 5.592], [4.199, 10.529, 2.992], [1.175, 10.852, 3.301], [5.082, 10.769, 0.474], [1.634, 3.343, 10.319], [3.743, 10.269, 8.69], [0.397, 3.772, 8.061], [1.686, 7.82, 7.053], [1.443, 2.037, 3.998], [1.176, 9.636, 8.804], [1.799, 0.296, 6.912], [8.819, 7.287, 7.835], [7.42, 2.523, 0.262], [7.596, 6.162, 1.004], [9.954, 9.486, 2.818], [5.827, 8.154, 9.468], [2.181, 4.886, 3.556], [9.586, 9.813, 8.937], [3.783, 8.667, 11.148], [2.741, 6.871, 9.381], [4.075, 6.366, 2.107], [6.039, 6.319, 4.121], [6.698, 10.65, 9.769], [6.198, 8.238, 2.149], [10.479, 7.291, 1.05], [10.052, 0.897, 4.078], [4.384, 2.134, 10.759], [2.441, 0.39, 1.118], [2.097, 9.898, 5.292], [9.46, 0.406, 10.872], [9.144, 5.681, 10.428], [5.009, 3.404, 8.144]], "Ti": [[2.719, 9.586, 3.551], [11.077, 10.462, 9.774], [8.824, 10.916, 3.01], [0.055, 8.758, 1.765], [1.39, 3.786, 4.737], [5.998, 9.857, 2.998], [2.303, 6.701, 2.993], [7.654, 5.961, 7.338], [1.325, 1.339, 2.271], [9.25, 2.147, 0.385], [9.705, 2.639, 3.351], [7.058, 2.759, 2.019], [7.091, 6.786, 10.352]]}}, "structure_relaxed_by_dft": {"cubic_cell_side_angstrom": 11.143, "positions_angstrom": {"Nb": [[1.048, 2.041, 7.841], [0.588, 0.233, 5.207], [1.865, 4.17, 0.776], [10.08, 4.651, 9.099], [3.473, 6.768, 10.982], [9.534, 5.67, 1.252], [10.283, 6.137, 4.708], [3.689, 3.298, 9.464], [1.583, 6.0, 7.646], [5.931, 6.39, 2.089], [4.366, 4.175, 6.503], [4.984, 7.624, 5.603], [8.103, 10.148, 10.713], [4.168, 0.994, 1.139], [9.328, 8.965, 7.116], [4.914, 9.619, 9.919], [2.398, 9.583, 7.306], [6.811, 4.555, 4.603]], "O": [[9.008, 3.728, 1.777], [6.384, 4.452, 2.531], [0.175, 6.214, 8.789], [0.18, 1.014, 9.072], [6.43, 7.268, 6.613], [5.548, 9.017, 4.466], [7.922, 3.062, 4.037], [8.886, 4.473, 7.806], [8.424, 5.462, 5.444], [2.823, 1.954, 8.473], [5.445, 6.416, 0.069], [9.208, 6.098, 3.087], [0.498, 6.891, 3.54], [0.733, 5.402, 5.894], [5.129, 3.585, 4.819], [10.887, 1.958, 1.659], [2.966, 4.694, 8.109], [5.519, 1.745, 2.274], [2.591, 2.693, 1.753], [6.831, 5.672, 8.938], [7.313, 10.695, 3.916], [0.049, 4.657, 0.978], [2.68, 3.329, 5.951], [7.869, 9.625, 6.568], [0.077, 9.811, 0.339], [6.34, 4.711, 6.49], [9.943, 3.08, 10.141], [8.462, 1.432, 2.176], [3.946, 5.962, 6.094], [8.138, 8.316, 10.616], [7.657, 10.299, 1.402], [10.638, 3.977, 4.151], [10.606, 10.232, 6.065], [0.168, 1.941, 6.133], [3.216, 7.775, 4.143], [4.05, 8.76, 6.736], [3.608, 4.663, 10.931], [1.96, 6.239, 0.943], [1.917, 8.536, 2.196], [10.003, 7.657, 5.65], [4.146, 10.574, 2.94], [1.136, 10.765, 3.277], [5.08, 10.693, 0.489], [1.671, 3.305, 10.341], [3.658, 10.237, 8.699], [0.483, 3.833, 8.054], [1.687, 7.772, 7.028], [1.424, 1.988, 3.979], [1.104, 9.592, 8.759], [1.763, 0.301, 6.898], [8.751, 7.297, 7.891], [7.408, 2.555, 0.231], [7.599, 6.181, 1.002], [9.893, 9.43, 2.855], [5.788, 8.12, 9.429], [2.123, 4.816, 3.426], [9.514, 9.834, 8.956], [3.771, 8.618, 11.131], [2.76, 6.805, 9.326], [4.062, 6.362, 2.089], [6.014, 6.323, 4.104], [6.657, 10.628, 9.709], [6.171, 8.248, 2.136], [10.471, 7.292, 1.051], [10.009, 0.899, 4.047], [4.377, 2.052, 10.75], [2.392, 0.32, 1.074], [2.111, 9.894, 5.277], [9.423, 0.443, 10.837], [9.127, 5.686, 10.399], [5.027, 3.345, 8.151]], "Ti": [[2.726, 9.548, 3.543], [11.045, 10.455, 9.767], [8.778, 10.878, 2.979], [0.053, 8.752, 1.8], [1.402, 3.748, 4.699], [5.96, 9.876, 2.953], [2.28, 6.676, 2.959], [7.645, 5.95, 7.306], [1.299, 1.28, 2.239], [9.251, 2.172, 0.373], [9.648, 2.643, 3.361], [7.029, 2.754, 1.978], [7.098, 6.772, 10.301]]}}, "run_times": ["melt and quench on the learned potential PET-MAD-S 1.6 (with VASP's single points, to correct its pressure), 6 runs (102 atoms): 5,474 to 12,684 s each on 4 vCPUs (AMD EPYC).", "r²SCAN+rVV10 relaxation in VASP, 6 runs (102 atoms): 423 to 2,727 s each on 16 vCPUs (AMD EPYC, Intel Xeon).", "r²SCAN response to a field in VASP, 4 runs (102 atoms): 2,527 to 4,565 s each on 16 vCPUs (AMD EPYC).", "r²SCAN+rVV10 force constants in VASP, 4 runs (102 atoms): 610 to 1,502 s each on 16 vCPUs (AMD EPYC, Intel Xeon).", "r²SCAN+rVV10 elastic constants in VASP, 6 runs (102 atoms): 1,098 to 2,103 s each on 16 vCPUs (AMD EPYC, Intel Xeon).", "HSE06 levels in VASP, 4 runs (102 atoms): 354 to 426 s each on 16 vCPUs (AMD EPYC).", "r²SCAN optical spectrum in VASP, 4 runs (102 atoms): 612 to 1,325 s each on 16 vCPUs (AMD EPYC, Intel Xeon)."]}